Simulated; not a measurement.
{"formula": "Y5Mn2Te2", "space_group": "Cmcm", "property": "Bader charges", "method": {"name": "r²SCAN+rVV10, with Bader's analysis of the density", "program": "our DFT code", "known_error": "In our tests on over 100 crystals, our DFT code's and VASP's mean charges of an element differed by 0.01 e in the median, and by about 0.3 e at most, in perchlorates, where our DFT code's match a calculation with all the electrons."}, "notes": ["Sites are numbered by element in the order of the structure's list, and are given only where an element's atoms differ by 0.05 e or more.", "A Bader charge is not an oxidation state: in a salt it's usually smaller, and in an alloy it also counts how the atoms share the space.", "Our own script averages the atoms' charges, and gives any maximum of the density on a bond between two like atoms of a non-metal or metalloid to those atoms.", "Electrons between the atoms, as in an electride, count as an atom's unless the density has a maximum there.", "The values leave out spin–orbit coupling.", "The remaining notes are on the crystal's structure and ground state.", "r²SCAN+rVV10 can give a metal moments that are too large, or that the real one lacks, and can choose the wrong order."], "caution": "The crystal's structure or ground state is in some doubt; see the notes after the results.", "values": {"mean_charges_e": {"Y": 1.31, "Mn": -1.62, "Te": -1.65}, "charges_of_unlike_sites_e": {"Y1": 0.88, "Y2": 1.4, "Y3": 1.43, "Mn1": -1.73, "Mn2": -1.52}, "mean_basin_volumes_Å3": {"Y": 20.1, "Mn": 29.0, "Te": 39.3}}, "structure": {"cell": {"a": 3.92, "b": 15.529, "c": 15.565}, "sites": [["Y", "4c", 0, 0.1066, 0.25], ["Y", "8f", 0, 0.247, 0.6178], ["Y", "8f", 0, 0.4661, 0.1115], ["Mn", "4c", 0, 0.3166, 0.25], ["Mn", "4c", 0, 0.9105, 0.25], ["Te", "8f", 0, 0.1154, 0.0376]], "relaxed_in": "r²SCAN+rVV10", "starting_structure": "a calculated one from the Open Quantum Materials Database"}, "ground_state": {"method": "r²SCAN+rVV10", "program": "our DFT code", "energy_above_hull_meV_per_atom": 15, "magnetic_order": "antiferromagnetic"}, "notes_on_the_results": {"notes": ["The remaining notes are on the crystal's structure and ground state.", "The crystal's relaxation moved far from the starting structure.", "In its magnetic order, a distortion shifts atoms by up to 0.01 Å, which is averaged out in the structure that is given."]}, "run_times": {"this_property": ["Our DFT code, r²SCAN+rVV10 single point with Bader charges (36 atoms, 150 k-points, spin-polarised): 29 min on 32 vCPUs (Intel Xeon)."]}}